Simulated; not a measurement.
{"formula": "CaPu2F7", "space_group": "R-3m", "property": "relaxed structure and formation energy", "method": {"name": "r²SCAN+U (U = 1 eV on Pu)", "program": "dft", "known_error": "On 18 oxides and halides of Np and Pu in our tests, each left out of the fit of its elements' energies, it missed measured formation enthalpies by 0.04 eV per atom on average, but, partly against estimated enthalpies, it put some halides 0.05 to 0.27 too low."}, "notes": ["A learned potential took the relaxation's first steps, and DFT finished it. No distortion of lower symmetry was looked for, except any that an order of spins or orbitals brings, so the crystal may be unstable against one.", "The values with spin–orbit coupling rest on a further run, with no atom moved and the spins started along c. All the others leave it out.", "The hull is built from a list of measured and predicted phases of these elements, in the same method. Most of those were relaxed by a learned potential and then loosely by DFT, which in a few left the potential's cell as it was.", "The energies of the metals with a U, and of O₂, F₂ and Cl₂, each have a shift that is fitted to measured formation enthalpies.", "The density takes Pu's mass number as 244.", "The states at the Fermi level are averaged over about 0.1 eV.", "A label such as F1 counts that element's sites, in the structure's order.", "The formation energy is relative to fcc Ca, Pu's fitted energy and F₂'s fitted energy.", "Our list of phases has no other structure of this formula, so none was compared.", "The moments on plutonium are the spins alone, without the orbital moment, which opposes the spin and is usually as large or larger. The real moments on plutonium, and their order, may be quite different, and in many such metals they vanish. With five 5f electrons plutonium's real moment is about 1 μB at most, and with six it is zero, so a larger spin here doesn't mean a larger real moment.", "Plutonium has no stable isotope, so this crystal is radioactive.", "The formation energy isn't corrected for spin–orbit coupling.", "r²SCAN+U can choose the wrong magnetic order, or give one to a crystal that really has none."], "caution": "Some of these results are doubtful; see the notes after them.", "structure": {"cell": {"a": 4.109, "c": 33.161}, "sites": [["Ca", "3a", 0, 0, 0], ["Pu", "6c", 0, 0, 0.4308], ["F", "3b", 0, 0, 0.5], ["F", "6c", 0, 0, 0.0687], ["F", "6c", 0, 0, 0.2242], ["F", "6c", 0, 0, 0.3546]], "relaxed_in": "r²SCAN+U (U = 1 eV on Pu)", "before_relaxation": {"source": "a calculated one from the Alexandria database", "space_group": "R-3m", "cell": {"a": 4.117, "c": 33.502}, "sites": [["Ca", "3a", 0, 0, 0], ["Pu", "6c", 0, 0, 0.4314], ["F", "3b", 0, 0, 0.5], ["F", "6c", 0, 0, 0.0691], ["F", "6c", 0, 0, 0.2226], ["F", "6c", 0, 0, 0.3552]]}}, "values": {"formation_energy_eV_per_atom": -4.021, "energy_above_hull_meV_per_atom": 76, "band_gap_eV": 0.0, "states_at_fermi_level_per_eV_per_atom": 0.87, "unenhanced_sommerfeld_coefficient_mJ_per_K2_per_mol_of_atoms": 2.05, "density_g_per_cm3": 6.79, "volume_Å3_per_atom": 16.16, "magnetic_order": "ferromagnetic", "kind_of_order_is_decided_in_this_method": false, "net_moment_μB_per_formula_unit": 11.0, "band_gap_with_spin_orbit_eV": 0.0, "states_at_fermi_level_with_spin_orbit_per_eV_per_atom": 0.78, "dimensions_of_bonding": 3, "is_polar": false, "nearest_neighbours_Å": {"Ca–F": 2.28, "Pu–F": 2.29}, "neighbours": {"Ca": "8 F (2 at 2.28 and 6 at 2.48 Å) [CaF₈ cube]", "Pu": "8 F at 2.29 to 2.56 Å [PuF₈ cube]", "F1": "2 Pu at 2.29 Å (180° apart)", "F2": "1 Ca at 2.28 Å and 3 Pu at 2.56 Å", "F3": "3 Pu at 2.40 Å", "F4": "3 Ca at 2.48 Å and 1 Pu at 2.53 Å"}, "lowest_mixture_of_other_formulas": [{"formula": "PuF3", "space_group": "P6_3cm", "share_of_atoms": 0.667, "formation_energy_eV_per_atom": -4.229, "structure_is_by_analogy": true}, {"formula": "CaF2", "space_group": "Fm-3m", "share_of_atoms": 0.3, "formation_energy_eV_per_atom": -4.259, "structure_is_from": "the Materials Project"}, {"formula": "Pu", "share_of_atoms": 0.033}], "energy_above_that_mixture_meV_per_atom": 76}, "notes_on_the_results": {"notes": ["Through its 8 F, Ca shares edges with 6 Ca and 6 Pu. Through its 8 F, Pu shares edges with 3 Ca and 6 Pu, and a corner with 1 Pu.", "The lowest calculated mixture of competing phases rests on the fitted energy of Pu, with which that metal's compounds can be off by 1 eV for each of its atoms. Alloys and other metal-rich compounds of Pu are left out in r²SCAN+U, and one of them might lower the mixture.", "The magnetic order is undecided, since the lowest states are too close to rank with confidence.", "Occupations of the f shells' natural orbitals, out of 1 for each spin, with U = 1 eV on Pu: Pu, majority 1.00, 0.99 × 4, 0.49, 0.04 and minority 0.03, 0.02, 0.01 × 5. These 5f orbitals are found without spin–orbit coupling, which would mix them, so the real states are combinations of them.", "The electrons with a U may settle in several states, and this is the lowest that a search found in this cell.", "The crystal comes out as a metal with its U, which suits insulators: a U favours moments, and an order of charges or orbitals that would open a gap can be missed."]}, "run_times": {"relaxation_and_ground_state": ["The learned potential PET-OMat, first guess at the structure, which DFT may not use (10 atoms): 7 s on 4 vCPUs (AMD EPYC).", "r²SCAN+U single point, 14 runs (10 atoms, spin-polarised): from 15 s (49 k-points, light settings) to 1.8 min (121 k-points, light settings) on 4 vCPUs (Intel Xeon), summing to 12 min.", "r²SCAN+U single point, 10 runs (spin-polarised): from 9 s (20 atoms, 100 k-points, light settings) to 99 s (40 atoms, 64 k-points, light settings) on 16 vCPUs, summing to 5.2 min.", "r²SCAN+U search for the lowest filling of the orbitals, 2 runs (10 atoms, 16 k-points, spin-polarised, light settings): 14 s each on 4 vCPUs (Intel Xeon).", "r²SCAN+U relaxation (10 atoms, 338 k-points, spin-polarised, 5 steps): 52 s on 16 vCPUs (Intel Xeon).", "r²SCAN+U single point with band energies, 2 runs (10 atoms, 722 k-points, spin-polarised): 38 s (bands at 28 k-points) and 69 s (bands at 140 k-points) on 16 vCPUs.", "r²SCAN+U single point with density of states (10 atoms, 121 k-points, 968-point k-mesh for the density of states, spin-polarised): 20 s on 16 vCPUs (Intel Xeon).", "r²SCAN+U+SOC single point with density of states (10 atoms, 121 k-points, 968-point k-mesh for the density of states): 92 s on 16 vCPUs (Intel Xeon).", "Together these used 3.4 vCPU-hours."]}}